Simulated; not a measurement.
{"formula": "HgSe", "space_group": "P6_3/m", "property": "relaxed structure and formation energy", "method": {"name": "r²SCAN+rVV10", "program": "our DFT code", "known_error": "On crystals of molecules or chains in our tests, it missed measured formation enthalpies by 0.07 eV per atom and volumes by 3% on average. Its competing phases and elements may have used any of our builds. Put on one zero, their energies agreed within 0.13 meV per atom in nine of ten, but about one magnetic run in fifty ended in another state."}, "notes": ["A learned potential took the relaxation's first steps, and DFT finished it. No distortion of lower symmetry was looked for, except any that an order of spins or orbitals brings, so the crystal may be unstable against one.", "The values with spin–orbit coupling rest on a further run, with no atom moved. All the others leave it out. In our tests on six compounds, our DFT code and VASP differed by 0.01 eV per atom on average in the coupling's effect on the formation energy.", "The hull is built from a list of measured and predicted phases of these elements, in the same method. Most of those were relaxed by a learned potential and then loosely by DFT, which in a few left the potential's cell as it was."], "caution": "Some of these results are doubtful; see the notes after them.", "structure": {"cell": {"a": 10.662, "c": 4.218}, "sites": [["Hg", "6h", 0.0578, 0.361, 0.25], ["Se", "6h", 0.1037, 0.6767, 0.25]], "relaxed_in": "r²SCAN+rVV10", "before_relaxation": {"source": "a calculated one from the Alexandria database", "space_group": "P6_3/m", "cell": {"a": 10.868, "c": 4.329}, "sites": [["Hg", "6h", 0.0619, 0.3617, 0.25], ["Se", "6h", 0.0958, 0.6745, 0.25]]}}, "values": {"formation_energy_eV_per_atom": -0.133, "energy_above_hull_meV_per_atom": 121, "cohesive_energy_eV_per_atom": 1.86, "band_gap_eV": 0.0, "states_at_fermi_level_per_eV_per_atom": 0.008, "unenhanced_sommerfeld_coefficient_mJ_per_K2_per_mol_of_atoms": 0.019, "density_g_per_cm3": 6.71, "volume_Å3_per_atom": 34.6, "magnetic_order": "none", "formation_energy_with_spin_orbit_eV_per_atom": -0.145, "band_gap_with_spin_orbit_eV": 0.0, "states_at_fermi_level_with_spin_orbit_per_eV_per_atom": 0.008, "dimensions_of_bonding": 1, "is_polar": false, "nearest_neighbours_Å": {"Hg–Se": 2.55}, "neighbours": {"Hg": "4 Se (1 at 2.55, 2 at 2.62 and 1 at 3.15 Å) [HgSe₃ trigonal plane]", "Se": "4 Hg (1 at 2.55, 2 at 2.62 and 1 at 3.15 Å)"}, "lowest_mixture_of_other_formulas": [{"formula": "Hg2Se", "space_group": "C2/c", "share_of_atoms": 0.5, "formation_energy_eV_per_atom": -0.123, "structure_is_from": "our own calculations"}, {"formula": "HgSe2", "space_group": "Pa-3", "share_of_atoms": 0.5, "formation_energy_eV_per_atom": -0.07, "structure_is_by_analogy": true}], "energy_above_that_mixture_meV_per_atom": -37}, "measured": ["Measured on HgSe (F-43m): band gap 0.0 eV (zero-gap material).", "Measured on HgSe (F-43m): cohesive energy 344 kJ/mol (heats of formation).", "Measured on HgSe (F-43m): cohesive energy 1.82 eV per atom (298 K).", "Measured on HgSe (F-43m): cohesive energy 344 kJ/mol, or 1.78 eV per atom (heats of formation).", "Measured on HgSe (zincblende, F-43m): density 8.24 g/cm³.", "Measured on HgSe (sphalerite, F-43m): density 8.25 g/cm³.", "Measured on HgSe (tiemannite, F-43m): density 8.24 g/cm³ (calculated from X-ray cell).", "Measured on HgSe (α, F-43m): formation enthalpy -60 kJ/mol (298.15 K, third-law evaluation, gas flow vapour pressure).", "Measured on HgSe (F-43m): formation enthalpy -10.4 kcal/mol, or -0.225 eV/atom (298 K).", "Measured on HgSe (α, F-43m): formation enthalpy -58 kJ/mol, or -0.301 eV/atom (298 K, average of high-temperature measurements, third law vapour pressure).", "Measured on HgSe (F-43m): volume 28.07 Å³/atom (diffraction).", "Measured on HgSe (F-43m): volume 28.15 Å³/atom (diffraction)."], "notes_on_the_results": {"notes": ["The states at the Fermi level are averaged over about 0.1 eV. The mesh of k-points doesn't resolve so few, so they and the Sommerfeld coefficient are only rough.", "Through its 4 Se, Hg shares edges with 2 Hg, and corners with 8 Hg (Hg–Se–Hg 107 to 142°).", "The strongest bonds, judged by their lengths, form chains, and the shortest contact between those is Hg–Se at 3.15 Å.", "The formation energy is relative to solid Hg and trigonal Se.", "The crystal lies 121 meV per atom above another structure of this formula, one from the Materials Project in space group P3_221. That structure has a formation energy of −0.254 eV per atom and 26.2 Å³ per atom, and is listed with 6 atoms in its primitive cell. On its own mesh of k-points, that structure's gap is 1.1 eV in r²SCAN+rVV10. The Materials Project or the COD lists a sample in that space group.", "Another structure of this formula, a measured one (COD 9000047) in space group F-43m, lies 96 meV per atom below the crystal.", "This formula's usual form at room temperature is the measured one in space group F-43m, though that isn't the lowest in this calculation.", "No lower state came from starting with parallel spins.", "Any gap is under 0.05 eV, as the valence and conduction bands touch or nearly do. They are at most 0.01 eV apart.", "With spin–orbit coupling any gap is at most 0.05 eV.", "Its bands, in r²SCAN+rVV10, touch or overlap only slightly, and that functional can close a real gap."]}, "run_times": {"relaxation_and_ground_state": ["The learned potential PET-MAD, first guess at the structure, which DFT may not use (12 atoms): 11 s on 4 vCPUs (AMD EPYC).", "Our DFT code, r²SCAN+rVV10 single point, 3 runs (12 atoms): from 16 s (144 k-points, light settings) to 29 s (160 k-points) on 4 vCPUs (AMD EPYC), summing to 69 s.", "Our DFT code, r²SCAN+rVV10 single point, 2 runs (12 atoms, 144 k-points, spin-polarised, light settings): 9 to 10 s each on 16 vCPUs (AMD EPYC).", "Our DFT code, r²SCAN+rVV10 relaxation, 2 runs (12 atoms): 12 s (63 k-points, 7 steps) and 13 s (300 k-points, 2 steps) on 16 vCPUs (AMD EPYC).", "Our DFT code, r²SCAN+rVV10 single point with band energies, 4 runs (12 atoms, 160 k-points): from 8 s (bands at 15 k-points) to 22 s (bands at 110 k-points) on 16 vCPUs (AMD EPYC), summing to 61 s.", "Our DFT code, r²SCAN+rVV10 single point with density of states (12 atoms, 63 k-points, 504-point k-mesh for the density of states): 15 s on 16 vCPUs (AMD EPYC).", "Our DFT code, r²SCAN+rVV10+SOC single point with density of states (12 atoms, 63 k-points, 504-point k-mesh for the density of states): 2.5 min on 16 vCPUs (AMD EPYC).", "Our DFT code, r²SCAN+rVV10+SOC single point with band energies (12 atoms, 63 k-points, bands at 8 k-points): 20 s on 16 vCPUs (AMD EPYC).", "Together these used 82 vCPU-minutes."]}}